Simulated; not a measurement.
{"material": "A free film of tetragonal (P4₂/nmc) HfO2 with (110) faces, 2 layers of cations thick, at its crystal's own lattice, bare", "series": ["A free film of tetragonal (P4₂/nmc) HfO2 with (110) faces, at its crystal's own lattice, bare. What changes is the thickness.", "A free film of HfO2 with faces that come from the fluorite cube's {100}, 2 layers of cations thick, at its crystal's own lattice, bare. What changes is the phase and its face.", "A free film of a compound in the phase tetragonal (P4₂/nmc) with (110) faces, 2 layers of cations thick, at its crystal's own lattice, bare. What changes is the compound.", "A free film of tetragonal (P4₂/nmc) HfO2 with (110) faces, 2 layers of cations thick, bare. What changes is the strain.", "A free film of tetragonal (P4₂/nmc) HfO2 with (110) faces, 2 layers of cations thick, at its crystal's own lattice, with both faces ended alike. What changes is the ending."], "method": "Plane-wave PAW DFT in VASP 6.6.1, with static nuclei and a 600 eV cutoff, on a neutral periodic film of Hf4O8 with 14 Å of vacuum and a dipole correction. It was cut from the crystal's r²SCAN+rVV10 structure (indexed on a cell of 3.565, 3.565 and 5.157 Å at 90.0°, 90.0° and 90.0°), with a face of 5.042 × 5.157 Å at 90.0°. Energies are on a 2×2 k-mesh that is shifted off Γ. Levels are on a 2×2 one with Γ, which can miss a band's edge, and so are HSE06's energies, as differences from r²SCAN+rVV10's. One-shot HSE06 is HSE06's energy and levels on r²SCAN+rVV10's orbitals, without self-consistency. There is no vibrational energy, substrate or electrode. The learned potential PET-MAD, with an electrostatic term of ours, relaxed 145 arrangements of a face on 1 cut between the layers of cations, with the inside held, and then 60 whole films. It also relaxed 1 start made from the forms that like films take at another thickness or strain, in a smaller cell or in a like compound. With steps from PET-MAD, r²SCAN+rVV10 relaxed 5 structures, and this is the lowest that keeps the phase. The others ended -1.14, -3.14, -3.71 and -5.14 eV from it. One that only DFT keeps may have little or no barrier against leaving its phase. No larger cell was searched, and no other phase unless this film or a like one fell into it. It was held to the symmetry that it was cut with. The other functionals' values are single points on that structure and on its crystal's. By our own marks, a film keeps its phase if at most a twentieth of its middle layers' bonds break, as few are new, and as vectors they lie within 0.3 Å of the crystal's on average, and keep 40% of the differences between their lengths. A bond that moves by over 1.2 Å counts as broken.", "known_errors": ["r²SCAN+rVV10's bare surface energies, as means over Wulff shapes, against 17 measured on oxides, nearly all by calorimetry on powders: 28% off on average (our mark is 25%), and 7 are too large in size; the changes between them are 79% off (mark 50%), and 37 of 49 go the right way. This missed our marks. The measurements disagree too: monoclinic ZrO2 has 3.45 J/m² by its heat of solution (Radha et al., 2009), and 1.93 by that of adsorbing water (Drazin and Castro, 2015).", "r²SCAN+rVV10's shifts of the outer atoms, against 18 from diffraction on TiO2, Al2O3, MgO and ZnO: 64% off on average (our mark is 40%), and 12 are too large in size; 16 of 18 have the right sign. This missed our marks.", "The crystals' ionisation energies in HSE06, one-shot or self-consistent, against 9 from photoemission on oxides and GaN: 7% off on average (our mark is 10%), and 3 are too large in size; the changes between them are 71% off (mark 50%), and 24 of 27 go the right way. This missed our marks.", "A search with twice the effort, from another seed, found a lower form, by over 0.02 J/m², in 0 of 40 bare films that keep their phase. The largest gain was 0.00 J/m², or 0% of their mean surface energy.", "The records give the forms so found, but a film with no such start may have missed as much.", "In PBEsol, Quantum ESPRESSO's energies for each area differ from VASP's by 1.1% on average, in 82 of our bare films.", "On average over the 348 of our bare HfO2 films that had both, one-shot HSE06 differs from self-consistent HSE06 by 0.3% in the energy for each area, +0.05 eV (+0.6%) in the ionisation energy and +0.13 eV (+2.5%) in the gap.", "Another code, our DFT code, with its own PAW files, puts the polar, antipolar and tetragonal crystals' r²SCAN+rVV10 energies over the monoclinic's within 2.1 meV per cation of VASP's, and within 3.5%."], "thickness_at_the_crystal's_density_nm": 0.5, "r²SCAN+rVV10_phase": "Of the 16 bonds that its middle has as cut, it has broken 0, and it has made 0 new. As vectors they lie 0.29 Å from the crystal's, and have 129% of the differences between their lengths. The coordination there is 4.7. So it keeps its phase, but only while its symmetry is held. Without its symmetry, the lowest film that was found lies 5.14 eV a cell (1285 meV per cation) lower in r²SCAN+rVV10, at the same lattice. Of the 16 bonds that that one's middle has as cut, it has broken 4, and it has made 0 new. As vectors they lie 0.77 Å from the crystal's, and have 0% of the differences between their lengths. The coordination there is 4.7. So it has left its phase, as it was cut.", "energies": {"about": "The film's energy over that of its crystal, for the area of its two faces, so it's their mean.", "surface_energy_J_per_m2": {"r²SCAN+rVV10": 3.187, "r²SCAN": 2.939, "PBEsol": 2.765, "LDA": 3.045, "one-shot HSE06": 2.813, "HSE06": 2.803, "spread_as_percent_of_the_main_value": 13}, "the_compound's_usual_phase": "monoclinic (P2₁/c)", "the_film's_energy_over_that_phase's_crystal_meV_per_cation": {"r²SCAN+rVV10": 2714.2, "r²SCAN": 2532.1, "PBEsol": 2378.4, "LDA": 2585.3, "one-shot HSE06": 2438.0, "HSE06": 2429.2}, "its_own_crystal's_part_of_that_meV_per_cation": {"r²SCAN+rVV10": 127.8, "r²SCAN": 147.5, "PBEsol": 134.8, "LDA": 114.6, "one-shot HSE06": 155.5, "HSE06": 154.7}}, "r²SCAN+rVV10_stress": {"about": "The film's stress beyond its crystal's, as the mean of its two faces. It's positive where a face would shrink, and x is along the cell's first axis.", "surface_stress_N_per_m": {"xx": 3.98, "yy": 0.61, "xy": 0.0}}, "levels_eV": {"the_top's_vacuum_over_the_bottom's": {"r²SCAN+rVV10": 0.0, "r²SCAN": 0.0, "PBEsol": 0.0, "LDA": 0.0, "HSE06": 0.0}, "about_the_edges": "Against the vacuum beside each face. The film's own edges are its last filled and first empty levels, wherever in the film they lie. The crystal's edges are those of the bulk, placed by the mean potential at the middle layers' cations, so they leave out surface states and confinement.", "the_film's_own_edges": {"r²SCAN+rVV10": {"top": {"ionisation_energy": 6.15, "electron_affinity": 3.88}, "bottom": {"ionisation_energy": 6.15, "electron_affinity": 3.88}, "gap": 2.28}, "one-shot HSE06": {"top": {"ionisation_energy": 6.89, "electron_affinity": 3.62}, "bottom": {"ionisation_energy": 6.89, "electron_affinity": 3.62}, "gap": 3.27}, "HSE06": {"top": {"ionisation_energy": 6.85, "electron_affinity": 3.68}, "bottom": {"ionisation_energy": 6.85, "electron_affinity": 3.68}, "gap": 3.17}}, "the_crystal's_edges": {"r²SCAN+rVV10": {"top": {"ionisation_energy": 7.67, "electron_affinity": 2.5}, "bottom": {"ionisation_energy": 7.67, "electron_affinity": 2.5}, "gap": 5.17}, "one-shot HSE06": {"top": {"ionisation_energy": 8.39, "electron_affinity": 2.04}, "bottom": {"ionisation_energy": 8.39, "electron_affinity": 2.04}, "gap": 6.34}, "HSE06": {"top": {"ionisation_energy": 8.4, "electron_affinity": 2.16}, "bottom": {"ionisation_energy": 8.4, "electron_affinity": 2.16}, "gap": 6.24}}}, "r²SCAN+rVV10_structure": {"about": "Coordinations are Hoppe's effective ones, with their weighted bond lengths. An anion's charge is Bader's, with its hydrogens'. A face's anions are those down to 1.2 Å under its outer layer of cations.", "space_group_within_0.05_A": "Pcc2", "its_cut_leaves_two_like_faces": true, "the_crystal": {"coordination": 6.8, "bond_A": 2.143, "bader_charge_e": 2.67, "anions": ["8 O on 4 cations at 2.21 Å, -1.33 e"]}, "layers_of_cations_from_the_top": {"coordination": [4.7, 4.7], "bond_A": [2.052, 2.052], "bader_charge_e": [2.55, 2.55]}, "spacings_between_them_A": [2.608], "their_changes_from_the_crystal's_percent": [3.4], "each_face's_anions_and_any_foreign_ones_inside": {"top": ["2 O on 2 cations at 2.01 Å, -1.25 e"], "bottom": ["2 O on 2 cations at 2.01 Å, -1.25 e"]}, "cell_A": [[5.042, 0.0, 0.0], [0.0, 5.157, 0.0], [0.0, 0.0, 18.5]], "fractional_positions": {"O": "0.8565 0.3087 0.6224; 0.6435 0.8087 0.6224; 0.2500 0.3235 0.5000; 0.2500 0.8235 0.5000; 0.7500 0.1922 0.5000; 0.7500 0.6922 0.5000; 0.6435 0.3087 0.3776; 0.8565 0.8087 0.3776", "Hf": "0.9512 0.9824 0.5705; 0.5488 0.4824 0.5705; 0.9512 0.4824 0.4295; 0.5488 0.9824 0.4295"}}, "run_times": ["a crystal's r²SCAN+rVV10 relaxation in VASP, with steps from PET-MAD, 6 runs (12 atoms): 264 to 519 s each on 8 vCPUs (AMD EPYC).", "a search of the faces with the learned potential PET-MAD, 2 runs (12 atoms): 133 to 252 s each on 16 vCPUs (AMD EPYC, Intel Xeon).", "a film's r²SCAN+rVV10 relaxation in VASP, with steps from PET-MAD, 6 runs (12 atoms): 204 to 1,784 s each on 8 vCPUs (AMD EPYC, Intel Xeon).", "relaxations with the learned potential PET-MAD (12 atoms): 32 s on 8 vCPUs (AMD EPYC).", "a film's single points in VASP, in r²SCAN+rVV10, r²SCAN, PBEsol and the LDA, with Bader's charges by critic2 (12 atoms): 200 s on 8 vCPUs (AMD EPYC).", "a film's one-shot HSE06 single point in VASP, after one in r²SCAN+rVV10 (12 atoms): 88 s on 16 vCPUs (AMD EPYC).", "a film's HSE06 single point in VASP, after one in r²SCAN+rVV10 (12 atoms): 290 s on 16 vCPUs (AMD EPYC).", "a crystal's single points in VASP, in r²SCAN+rVV10, r²SCAN, PBEsol and the LDA, with Bader's charges by critic2, 2 runs (12 atoms): 212 to 288 s each on 8 vCPUs (AMD EPYC).", "a crystal's one-shot HSE06 single point in VASP, after one in r²SCAN+rVV10, 3 runs (12 atoms): 132 to 157 s each on 8 vCPUs (AMD EPYC).", "a crystal's HSE06 single point in VASP, after one in r²SCAN+rVV10 (12 atoms): 391 s on 16 vCPUs (Intel Xeon).", "a crystal's HSE06 single point in VASP, after one in r²SCAN+rVV10, 2 runs (12 atoms): 583 to 947 s each on 32 vCPUs (AMD EPYC).", "a crystal's r²SCAN+rVV10 relaxation in VASP, with steps from PET-MAD, 3 runs (12 to 24 atoms): 415 to 482 s each on 16 vCPUs (AMD EPYC).", "a crystal's single points in VASP, in r²SCAN+rVV10, r²SCAN, PBEsol and the LDA, with Bader's charges by critic2 (12 atoms): 176 s on 16 vCPUs (AMD EPYC)."]}